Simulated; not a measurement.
{"formula": "Si", "space_group": "Fd-3m", "property": "relaxed structure and ground state", "method": {"name": "PBEsol", "program": "VASP 6.6.1", "in_general": "The crystal is relaxed with density functional theory in VASP, a plane-wave PAW code, using PBEsol, a GGA functional, with spin. DFT starts from a learned potential's guess (PET-MAD or PET-OMat) where that lies near the starting structure, and from the starting structure too where the guess goes far. A few collinear magnetic orders are tried wherever a moment survives, and the relaxation keeps the starting symmetry unless such an order lowers it. All this is at 0 K, for perfectly ordered crystals, without zero-point energy, spin–orbit coupling, a Hubbard U or long-range dispersion forces. VASP gives the energies, forces and stresses, and our own optimiser moves the atoms and the cell, with the stress corrected for the finite cutoff."}, "structure": {"origin_choice": 2, "cell": {"a": 5.437}, "sites": [["Si", "8a", 0.125, 0.125, 0.125]], "relaxed_in": "PBEsol", "starting_structure": "a measured one from the Crystallography Open Database", "before_relaxation": {"space_group": "Fd-3m", "origin_choice": 2, "cell": {"a": 5.431}, "sites": [["Si", "8a", 0.125, 0.125, 0.125]]}}, "values": {"volume_Å3_per_atom": 20.09, "density_g_per_cm3": 2.32, "formation_energy_eV_per_atom": 0.0, "band_gap_eV": 0.46, "least_direct_gap_eV": 2.52, "magnetic_order": "none"}, "measured": ["Measured at an unlisted temperature: a = 5.431 Å (Nyman et al., Journal of the American Chemical Society, 2009; COD 4104917). The relaxed volume is 0.3% larger."], "notes_on_the_results": {"notes": ["Relaxed Si: space group Fd-3m, 2 atoms in the primitive cell, 20.09 Å³ per atom, 2.32 g/cm³", "Neighbours: Si has 4 Si at 2.35 Å [tetrahedron].", "Formation energy: 0.000 eV per atom, from Si (space group Fd-3m).", "Magnetism: no moments survive from a start with parallel spins.", "Band gap (PBEsol): 0.46 eV, indirect, from Γ to a point near k = (0.86, 0, 0). The least direct gap is 2.52 eV, at Γ. Here k is in the reciprocal axes of the conventional cell."]}, "run_times": {"this_calculation": ["VASP, PBEsol single point, 2 runs (2 atoms): 3 s (5×5×5 k-mesh, spin-polarised, light settings) and 4 s (8×8×8 k-mesh) on 16 vCPUs (AMD EPYC).", "The learned potential PET-OMat, finite-difference Hessian to precondition DFT's relaxation (2 atoms): 13 s on 4 vCPUs (Intel Xeon).", "VASP, PBEsol relaxation (2 atoms, 6×6×6 k-mesh, 3 steps): 6 s on 16 vCPUs (AMD EPYC).", "VASP, PBEsol single point with band energies (2 atoms, 8×8×8 k-mesh, bands at 121 k-points): 9 s on 16 vCPUs (AMD EPYC).", "Together these used 6.7 vCPU-minutes."]}}